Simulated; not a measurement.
{"formula": "CaS3O10", "space_group": "P2_1/c", "property": "point defect", "of": {"defect": "Mg on Ca's site"}, "method": {"name": "r²SCAN supercell at one k-point, searched from several starting structures in PBEsol, corrected for its size, and set against HSE06's band edges", "program": "VASP 6.6.1, with our DFT code for the band edges and the permittivity, and pydefect 0.10.1 for the correction"}, "notes": ["Charges from +2 to −2 were calculated, in a supercell of 112 atoms whose images lie 12.4 Å apart. There, at one mean-value k-point, away from Γ, VASP relaxed 17 defect structures with PBEsol, and then, with r²SCAN, the best at each charge that the defect held. A relaxation stops, often at its first step in the second functional, once it is predicted to gain under 4 meV more in the first or 8 meV in the second, and that gain is counted. One that runs out of steps may have up to 50 meV left. The size correction (after Kumagai and Oba) uses a static permittivity of 5.3 to 6.1 by axis.", "An electron that might trap itself beside it wasn't sought. This Mg has its usual valence at a charge of 0, so at −2 the last electrons may be trapped on the host's atoms beside it. Only the nearest neighbours are listed, so longer bonds may be left out.", "The remaining notes are on the crystal's structure and ground state.", "The gap in r²SCAN is typically 20 to 30% too narrow, by our tests."], "caution": "Some of these results are doubtful; see the notes after them.", "values": {"stable_charges": null, "transition_levels": null, "formation_energy_with_fermi_level_at_valence_band_top_eV": null, "formation_energy_with_fermi_level_in_mid_gap_eV": null}, "structure": {"cell": {"a": 8.425, "b": 9.075, "c": 12.935, "beta": 128.83}, "sites": [["Ca", "4e", 0.2259, 0.2253, 0.0228], ["S", "4e", 0.0556, 0.0763, 0.2128], ["S", "4e", 0.2961, 0.612, 0.1388], ["S", "4e", 0.3533, 0.6645, 0.502], ["O", "4e", 0.0078, 0.5759, 0.6728], ["O", "4e", 0.0918, 0.6552, 0.0795], ["O", "4e", 0.1182, 0.1609, 0.1497], ["O", "4e", 0.1646, 0.1045, 0.3511], ["O", "4e", 0.1784, 0.6497, 0.3488], ["O", "4e", 0.3196, 0.5644, 0.5716], ["O", "4e", 0.328, 0.0423, 0.6338], ["O", "4e", 0.3299, 0.6721, 0.0273], ["O", "4e", 0.4526, 0.6863, 0.26], ["O", "4e", 0.4608, 0.1578, 0.9793]], "relaxed_in": "r²SCAN", "starting_structure": "a calculated one from the Materials Project"}, "ground_state": {"method": "r²SCAN", "program": "our DFT code", "energy_above_hull_meV_per_atom": 0, "magnetic_order": "none"}, "notes_on_the_results": {"notes": ["The band edges are HSE06's, by our DFT code, 7.3 eV apart. Aligned by the mean electrostatic potential, HSE06's valence-band top lies 0.86 eV below r²SCAN's, and its conduction-band bottom 0.53 eV above r²SCAN's, whose gap is 5.89 eV with the supercell's settings. Unless it is said below, a deep level stays put while those edges move, so its depth changes by that edge's shift.", "The defect's levels aren't settled, since at a charge of +2 a run didn't finish or didn't settle, and at a charge of −2 the whole cell rearranged. Started from the same rearrangement, the perfect supercell gains nothing that matters in PBEsol, so the rearrangement is the defect's own, and reaches too far for this cell.", "The study goes on without counting those runs of the defect, so none of the numbers below is settled. That leaves no calculated state at a charge of +2, though one there may be stable. It may lie far lower, so any formation energy below may be far too high, and any charge beyond those that were calculated is a guess. As the Fermi level rises through the gap, the defect's charge goes from +1 to 0, then −1, then −2. (+1/0) lies 1.18 eV above the valence-band top and 6.10 eV below the conduction-band bottom: its hole traps itself on a pair of O that were 2.43 Å apart. That comes from the closed shell's own orbital, counted from the band edge, which avoids the self-interaction that spreads such a carrier. This level moves with that edge, so HSE06's shift is no part of its depth. This study doesn't try the perfect crystal, which may trap a hole as deeply by itself. (0/−1) lies 4.48 eV above the valence-band top and 2.79 eV below the conduction-band bottom. (−1/−2) lies 4.77 eV above the valence-band top and 2.51 eV below the conduction-band bottom.", "At a charge of 0, it has 7 O at 2.10 to 2.54 Å, where Ca had 8 O at 2.38 to 2.70 Å (of which 1 O is now 3.13 Å away), and lies 0.3 Å off the site. At a charge of −1, with one unpaired electron and 92% of the atoms' spin on one S and three O, it has 6 O at 2.10 to 2.23 Å, where Ca had 8 O at 2.38 to 2.70 Å (of which 2 O are now 2.77 to 3.15 Å away), and lies 0.4 Å off the site, and 4 O atoms have moved 0.6 to 0.8 Å off their sites. At a charge of −2, it has 6 O at 2.07 to 2.22 Å, where Ca had 8 O at 2.38 to 2.70 Å (of which 2 O are now 2.85 to 3.16 Å away), and lies 0.5 Å off the site, and one O atom has moved 1.2 Å towards the defect's site. At a charge of +1 the defect has the trapped hole. It is shared by two O, which close from 2.43 to 2.26 Å and hold 57% and 32% of its orbital. Another bond of 1.74 Å, between one O and one S, shortens by 0.16 Å.", "Formation energy, not settled: 0.85 eV with the Fermi level in mid-gap (−0.33 eV at the valence-band top and −4.45 eV at the conduction-band bottom), under the conditions of growth that favour the defect most, with chemical potentials, counted from the elements at 0 K, of −7.89 eV for Mg and −9.44 eV for Ca, in equilibrium with solid SO₃ from the Materials Project and solid MgS₂O₇ from the Materials Project. Where the energy is below zero, the defect would form until it had moved the Fermi level.", "At a charge of −1 the defect can capture a hole from the valence-band top, which frees 4.48 eV. Its luminescence isn't settled, since its levels aren't, so these numbers are only for information. The atoms then move, by 7.9 amu^½ Å in mass-weighted distance, and give 2.37 eV to phonons, so the emission peaks at 2.11 eV. Of that relaxation, 0.18 eV is the correction for the cell's size, mostly for the ions' polarisation beyond it. The motion and its forces are only those within the cell. By the forces that set off that motion, the phonons' mean energy is 49 meV, and so the Huang–Rhys factor is 48. That makes the band 0.81 eV wide at half its height in the cold, and 0.94 eV at 300 K. The two states' parabolas cross 0.47 eV up, which is the classical barrier to capture without light. Any error in HSE06's gap passes into these energies.", "At a charge of +2 and −2 at least one starting structure didn't settle, or rearranged the whole cell, and is left out.", "These further numbers aren't settled. Another state at a charge of −2 isn't counted, since the whole cell rearranged. If it is counted, then by r²SCAN's own states, at 0, −1 and −2, without the trapped one, (0/−2) lies 3.16 eV below the conduction-band bottom."], "on_the_method": {"known_error": "This sort of defect wasn't checked systematically, but donors' levels deeper than 0.1 eV were 0.4 eV from measured ones on average, and anion vacancies' 0.6 eV; formation energies were 0.5 eV off for Schottky and Frenkel pairs, nearly all in halides, and a like calculation of neutral oxygen vacancies was 0.8 eV off."}}, "run_times": {"this_property": ["Our DFT code, r²SCAN single point (56 atoms, 12 k-points): 20 s on 4 vCPUs (Intel Xeon 6975P-C).", "Our DFT code, HSE06 single point with band energies (56 atoms, 8 k-points, bands at 1 k-point): 3.1 min on 32 vCPUs (AMD EPYC).", "Our DFT code, r²SCAN single point with band energies (56 atoms, 36 k-points, bands at 4 k-points): 16 s on 16 vCPUs (AMD EPYC).", "Our DFT code, r²SCAN DFPT Γ-point phonons, permittivity and Born charges with their ground state (56 atoms, 12 k-points, further k-points of its own for the field's response): 3.6 min on 16 vCPUs (AMD EPYC).", "pydefect, finite-size charge corrections, 24 runs: 2 to 4 s each on 4 vCPUs (AMD EPYC), summing to 61 s.", "Its runs, timed or not, include those on the perfect crystal, and any on an element, but not those behind its hull of competing phases."]}}